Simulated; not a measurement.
{"step": "CHCHCHCHCCCHCH* → CHCHCCCHCH* + C2H2*", "face": "IrSi(011)", "about": "Part of a network of reactions for the thermal atomic layer deposition of IrSi on itself. The slab was cut from the crystal at rev-vdW-DF2's lattice (a = 5.556, b = 3.295, c = 6.265 Å), and is 7.4 Å thick, with its lowest 50% of atoms held and Si outermost. In rev-vdW-DF2 it had the lowest surface energy, by only 1 to 3%, of 38 endings of 9 low-index faces that aren't polar, each in its smallest cell, at chemical potentials midway between those of the film's equilibria with its two neighbouring solids. In rev-vdW-DF2's tests of this slab with Cl, CO and an adatom, a finer k-mesh than the energies' moved an energy of adsorption by up to 0.03 eV (1.6%), and more held layers by 0.07 eV (4.1%), where the percentages are of those energies' mean size.", "method": "Plane-wave PAW DFT in our DFT code. rev-vdW-DF2 made the structures and vibrations, from starts that learned potentials proposed, and r²SCAN+rVV10, optB88-vdW and RPBE are single points on those structures. optB88-vdW is close kin to rev-vdW-DF2, so their agreement shows little, and RPBE has no dispersion, so it binds large fragments too weakly. A star marks what is adsorbed. Each fragment is alone in its cell on a clean face, where a film that grows is crowded and rough. Energies are electronic, with no zero-point energy unless they say so. The slab is Ir48Si48, with its lowest 48 atoms held, in a cell of 1.57 nm² by 25 Å, with a dipole correction. Its k-mesh is 2×2 shifted for structures and 2×2 shifted for energies, which are extrapolated from a Gaussian smearing of 0.2 eV. Each energy had a search for lower electronic states. rev-vdW-DF2's also tested for a magnet, and the other methods have spin only where it found one. Wavenumbers are with the slab held still, so by the reduced mass the stretch of a bond to one of its atoms is too low, by up to about half where that atom is much the lighter. Reactants and products are each at their lowest found, and apart, from runs that aren't among those timed here. Atoms count as bonded within 1.22 times the sum of their covalent radii plus 0.1 Å, and hollows of different stacking aren't told apart.", "search": "The learned potential PET-MAD began 18 scans and 40 guesses with the bonds half made, and refined the lowest, which it also tried at 24 other places. Another learned potential climbed from 32 copies of the lowest tops. DFT tried 1 of the lowest paths, and a lower one may exist. Moves between sites and conformers are taken to be faster than the step. One calculator jumped between all these structures, which is the likely cause of any warning on its trajectory's energy.", "known_errors": ["Against 15 barriers of small molecules on Ru, Rh, Ir and NiAl, derived from measurements (three are those of functionals that match molecular beams, one of them RPBE), the mean absolute error was 0.41 eV (46% of the mean size) in rev-vdW-DF2, 0.50 (55%) in r²SCAN+rVV10, 0.35 (39%) in optB88-vdW and 0.16 (18%) in RPBE. On average rev-vdW-DF2 put the 7 from the gas 0.56 eV (77%) too low, the 5 splittings on the surface 0.29 eV (31%) too low and the 3 recombinations 0.28 eV (22%) too high. In rev-vdW-DF2, 29 differences between them of over 0.2 eV (0.87 on average) were 58% off, and 86% had the right sign. So rev-vdW-DF2 missed our pass mark (0.2 eV and 25%, with differences under 50% off and 85% right in sign). RPBE met it. Trends between faces are barely tested. No measured case had a halogen, a precursor or a large ligand, or was on Mo or a silicide.", "A random 162 steps were searched again on PET-MAD alone, about three times as hard and from another seed. In rev-vdW-DF2 its top was over 0.1 eV lower (about 14% of a typical barrier) in 24, and that much higher in 11. Only 10 of the lower ones were converged saddles that lead to the products, and those were at most 0.5 eV lower.", "As a test of the program alone, VASP made r²SCAN+rVV10 single points on the same structures for 1099 steps of smaller fragments without spin. Its barriers differed from our DFT code's by a mean 0.004 eV (0.6% of their mean size), and by at most 0.03."], "outcome": "The top is a saddle that was converged on DFT's forces, with a negative curvature along its mode. DFT relaxations from its two sides gave the structures before and after it. Those could stop at 0.05 eV/Å, so either may be a shelf and no true minimum.", "top_above_the_reactants_eV": {"rev-vdW-DF2": 1.29, "r²SCAN+rVV10": 1.36, "optB88-vdW": 1.3, "RPBE": 1.37, "range": "0.08 eV, 6% of their mean size (0.07 eV without RPBE)"}, "reaction_energy_eV": {"rev-vdW-DF2": -0.13, "r²SCAN+rVV10": -0.28, "optB88-vdW": -0.15, "RPBE": -0.16, "range": "0.15 eV, 83% of their mean size (0.15 eV without RPBE)", "signs": "agree"}, "rates": {"about": "By transition-state theory, at kT/h over the highest in free energy of the top and the two sides, with no tunnelling, diffusion or count of equivalent paths. Where two fragments meet, a constant is per site, and is to be multiplied by both coverages. The adsorbate's atoms vibrate harmonically on a rigid slab, with imaginary modes and those under 50 cm⁻¹ raised to that, which understates the entropy of what is loosely bound.", "°C": [200, 300, 400], "forward": {"rev-vdW-DF2_zero_point_change_to_the_top_eV": -0.08, "rev-vdW-DF2_prefactor_over_the_top_at_300_°C_per_s": "1.3e+13", "log10_rate_constant_per_s": {"rev-vdW-DF2": [0.2, 2.5, 4.2], "r²SCAN+rVV10": [-0.6, 1.9, 3.6], "optB88-vdW": [0.1, 2.4, 4.1], "RPBE": [-0.6, 1.8, 3.6], "range": [0.8, 0.7, 0.6], "range_without_RPBE": [0.8, 0.6, 0.6]}}, "backward": {"rev-vdW-DF2_zero_point_change_to_the_top_eV": -0.05, "rev-vdW-DF2_prefactor_over_the_top_at_300_°C_per_s": "1.1e+13", "log10_rate_constant_per_s": {"rev-vdW-DF2": [-1.6, 1.0, 2.8], "r²SCAN+rVV10": [-4.0, -1.0, 1.2], "optB88-vdW": [-1.9, 0.7, 2.6], "RPBE": [-2.7, 0.1, 2.0], "range": [2.4, 2.0, 1.6], "range_without_RPBE": [2.4, 2.0, 1.6]}}}, "in_rev-vdW-DF2": {"apart": {"CHCHCHCHCCCHCH*": "C to 1 Si (×2); C to 1 Ir and 1 Si (×2); C to 1 Ir", "C2H2*": "C to 1 Ir and 1 Si (×2)", "CHCHCCCHCH*": "C to 1 Si (×2); C to 1 Ir and 1 Si; C to 1 Ir"}, "along_the_path": {"before": {"eV_against_the_top_on_the_structures_mesh": -0.8, "parting_C9–C11_Å": 1.52, "bonded": "C to 1 Si (×2); C to 1 Ir (×3); C to 1 Ir and 1 Si"}, "top": {"eV_against_the_top_on_the_structures_mesh": 0.0, "parting_C9–C11_Å": 2.07, "bonded": "C to 1 Si (×3); C to 1 Ir (×3)"}, "after": {"eV_against_the_top_on_the_structures_mesh": -0.63, "parting_C9–C11_Å": 3.51, "bonded": "C to 1 Si (×2); C to 1 Ir (×2); C to 2 Ir; C to 1 Ir and 1 Si"}}, "at_the_top": {"bonds_to_the_slab_Å": {"C1–Si(s)": [1.89], "C5–Ir(s)": [2.04], "C6–Ir(s)": [2.08], "C9–Si(s)": [1.91], "C11–Ir(s)": [2.08], "C13–Si(s)": [1.84]}, "own_bonds_Å": {"C1–C3": 1.37, "C3–C5": 1.44, "C5–C6": 1.41, "C6–C7": 1.41, "C7–C9": 1.41, "C11–C13": 1.41}, "bader_charge_e": -2.35, "bader_charges_e": {"C1": -0.67, "C3": -0.01, "C5": -0.14, "C6": -0.22, "C7": 0.01, "C9": -0.65, "C11": -0.14, "C13": -0.77}, "work_function_eV": {"clean": 4.95, "with_it": 4.41}, "d_band_centre_of_the_bonded_atoms_when_clean_eV": -2.1, "largest_move_of_a_slab_atom_Å": 0.32, "wavenumbers_cm-1": "419i 106 139 193 248 272 322 349 396 416 458 475 499 523 614 618 631 682 721 758 788 882 918 941 945 982 1049 1124 1152 1168 1184 1239 1276 1328 1397 1433 2994 2999 3006 3029 3048 3062", "structure_Å": "C1 0.00 0.00 1.99; H2 -0.23 0.65 2.84; C3 0.65 -1.18 2.20; H4 0.97 -1.47 3.22; C5 1.03 -2.07 1.13; C6 1.93 -3.15 1.16; C7 2.39 -3.98 2.21; H8 2.15 -3.70 3.24; C9 3.18 -5.12 1.96; H10 3.45 -5.72 2.84; C11 5.03 -4.57 1.21; H12 5.57 -5.31 1.82; C13 5.25 -3.18 1.35; H14 5.75 -2.72 2.21; Si(s) -0.36 0.46 0.20; Ir(s) 0.32 -1.79 -0.77; Ir(s) 2.25 -3.77 -0.80; Si(s) 2.97 -5.87 0.21; Ir(s) 4.93 -4.78 -0.86; Si(s) 4.17 -2.38 0.10"}}, "run_times": ["a search for a fragment's poses with the learned potential PET-MAD (110 atoms): 1,061 s on 16 vCPUs (Intel Xeon).", "a search for a step's saddles with the learned potential PET-MAD (110 atoms): 1,011 s on 16 vCPUs (AMD EPYC).", "rev-vdW-DF2 search for a saddle and its ends in our DFT code, with the learned potential PET-MAD choosing the steps (110 atoms): 780 s on 16 vCPUs (Intel Xeon).", "rev-vdW-DF2 relaxation of a slab in our DFT code (96 atoms): 55 s on 16 vCPUs (AMD EPYC).", "rev-vdW-DF2 single point on a slab in our DFT code, with a search for lower electronic states, 3 runs (96 to 110 atoms): 29 to 316 s each on 16 vCPUs (AMD EPYC).", "r²SCAN+rVV10 single point on a slab in our DFT code, with a search for lower electronic states, 2 runs (96 to 110 atoms): 116 to 162 s each on 16 vCPUs (AMD EPYC).", "optB88-vdW single point on a slab in our DFT code, with a search for lower electronic states, 2 runs (96 to 110 atoms): 31 to 43 s each on 16 vCPUs (AMD EPYC).", "RPBE single point on a slab in our DFT code, with a search for lower electronic states, 2 runs (96 to 110 atoms): 21 to 31 s each on 16 vCPUs (AMD EPYC).", "searches for saddles and their ends with a learned potential, and not DFT (110 atoms): 18 s on one shared H100.", "rev-vdW-DF2 force constants of an adsorbate by finite differences in our DFT code, 3 runs (110 atoms): 489 to 1,027 s each on 16 vCPUs (AMD EPYC)."]}